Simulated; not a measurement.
{"formula": "C5H8FNO2", "space_group": "P2_12_12_1", "property": "band gap", "method": {"name": "HSE06, without phonons or spin–orbit coupling, but for the values that name the coupling", "program": "dft", "known_error": "In our tests on crystals of molecules or rare-gas atoms, HSE06's gap was 2 to 4.6 eV narrower than our G₀W₀'s and 3.8 narrower than one measured band gap, though 0.3 above one edge of absorption."}, "values": {"band_gap_eV": 6.97, "gap_type": "direct", "valence_top_at": "Γ", "conduction_bottom_at": "Γ", "least_direct_gap_eV": 6.97, "band_gap_with_spin_orbit_eV": 6.97}, "structure": {"cell": {"a": 7.422, "b": 8.387, "c": 8.634}, "sites": [["C", "4a", 0.0075, 0.2254, 0.0854], ["C", "4a", 0.0992, 0.754, 0.2664], ["C", "4a", 0.1012, 0.1578, 0.6885], ["C", "4a", 0.1551, 0.3065, 0.6017], ["C", "4a", 0.2056, 0.6134, 0.2024], ["H", "4a", -0.009, 0.1848, 0.7674], ["H", "4a", 0.0032, 0.7964, 0.1799], ["H", "4a", 0.0419, 0.3816, 0.568], ["H", "4a", 0.0676, 0.0587, 0.6124], ["H", "4a", 0.1232, 0.5308, 0.1355], ["H", "4a", 0.1809, 0.989, 0.24], ["H", "4a", 0.226, 0.1019, 0.9008], ["H", "4a", 0.2273, 0.4504, 0.7964], ["O", "4a", -0.009, 0.8326, 0.5141], ["O", "4a", 0.0919, 0.0942, 0.0783], ["N", "4a", 0.2365, 0.8851, 0.2848], ["F", "4a", 0.2414, 0.2594, 0.4612]], "relaxed_in": "r²SCAN+rVV10", "starting_structure": "a measured one from the Crystallography Open Database"}, "ground_state": {"method": "r²SCAN+rVV10", "program": "dft", "energy_above_hull_meV_per_atom": 201, "band_gap_eV": 5.6, "magnetic_order": "none"}, "notes_on_the_results": {"notes": ["Spin–orbit coupling doesn't change the gap in r²SCAN on this structure, and so is taken not to change HSE06's."]}, "run_times": {"this_property": ["HSE06 single point with band energies (68 atoms, 3×3×3 k-mesh, bands at 7 k-points): 57 s on 16 vCPUs (AMD EPYC).", "r²SCAN single point, 2 runs (68 atoms): 9 s (3×3×3 k-mesh) and 21 s (72 k-points) on 16 vCPUs (AMD EPYC).", "r²SCAN single point with band energies, 2 runs (68 atoms, 3×3×3 k-mesh): 13 s (bands at 4 k-points) and 30 s (bands at 39 k-points) on 16 vCPUs (AMD EPYC).", "r²SCAN+SOC single point with band energies (68 atoms, 3×3×3 k-mesh, with a search for the band edges over many further k-points): 2.5 min on 16 vCPUs (AMD EPYC).", "Together these used 74 vCPU-minutes.", "Of these, the runs added for a study of the band edges with spin–orbit coupling (methods run: r²SCAN, r²SCAN+SOC) used 59 vCPU-minutes.", "A calculation may also rest on runs that weren't added for it."]}}